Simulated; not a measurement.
{"formula": "IrSbS4", "space_group": "C2/m", "property": "large polarons", "method": {"name": "r²SCAN+rVV10, by Fröhlich's model and Feynman's solution of it, from the band masses, the Born charges and the vibrations at Γ, with the response to a field in r²SCAN", "program": "dft", "known_error": "In our tests on six simple semiconductors and halides, the electrons' coupling lay within 20% of the value that follows from measurements in five (listed by Devreese, arXiv:cond-mat/0004497) and was half of it in CuCl (whose measured phonon we took from memory), and holes, edges of d or f bands and compounds of Pb, Bi or Po weren't tested."}, "notes": ["Spin–orbit coupling is left out. Where an edge is made of the levels of Ir or Sb, other than s levels, it can change that carrier's mass severalfold, and the other values change with the mass.", "Masses are in electron masses, at the polar phonons' energy from each band edge, and α is the Fröhlich coupling. The model leaves out short-range forces, which can trap a carrier whatever its α.", "Here k is in the reciprocal vectors of the cell that is given.", "The remaining notes are on the crystal's structure and ground state.", "The gap in r²SCAN+rVV10 is typically 20 to 30% too narrow, by our tests."], "caution": "Some of these results are doubtful; see the notes after them.", "structure": {"cell": {"a": 12.655, "b": 3.603, "c": 6.203, "beta": 117.77}, "sites": [["Ir", "2a", 0, 0, 0], ["Sb", "2d", 0, 0.5, 0.5], ["S", "4i", 0.1238, 0, 0.8083], ["S", "4i", 0.3874, 0, 0.7421]], "relaxed_in": "r²SCAN+rVV10", "starting_structure": "a calculated one from the Alexandria database"}, "values": {"electron_frohlich_coupling": 0.371, "electron_polaron_binding_meV": 9.0, "electron_polaron_mass_m_e": 0.41, "hole_frohlich_coupling": null, "hole_polaron_binding_meV": null, "hole_polaron_mass_m_e": null, "mean_longitudinal_polar_phonon_meV": 24}, "ground_state": {"method": "r²SCAN+rVV10", "program": "dft", "energy_above_hull_meV_per_atom": 0, "magnetic_order": "none"}, "notes_on_the_results": {"notes": ["ε∞ is 10.19 and ε₀ is 14.0, and 1/ε∞ − 1/ε₀, as a mean over directions, is 0.0249. The longitudinal polar modes that screen most lie between 15 and 37 meV.", "Electrons, at the zone-boundary point k = (1, 0, −0.5): the conductivity mass is 0.38, and α uses ⟨√m⟩² = 0.41. Summed over the polar modes, α is 0.37, and with a mean phonon of 24 meV the length √(ħ/2mω) is 19.5 Å. The polaron is bound by 9.0 meV, and its mass is 0.41. With the band's anisotropy, the coupling is taken to add to the polaron's mass as α = 0.45 would in a round band. By direction and band, the masses run from about 0.23 to 1.0 or more, so one mass stands for them only roughly. Another valley at a point near k = (0.99, 0.44, 0.01), 0.06 eV further from the gap, is left out.", "Holes, at a point near k = (1, 0.28, −0.5): the conductivity mass is 0.67, and α uses ⟨√m⟩² = 0.74. Summed over the polar modes, α is 0.54, and with a mean phonon of 24 meV the length √(ħ/2mω) is 14.6 Å. The polaron is bound by 13.1 meV, and its mass is 0.74. By direction and band, the masses run from about 0.39 to 1.7 or more, so one mass stands for them only roughly. None of these numbers for the holes counts as a value, since in r²SCAN+rVV10 another valley at a point near k = (0, 0.22, 0.5), or a flat stretch of the band, lies within 0.05 eV of their edge, and the model leaves that out.", "With so narrow a calculated gap, ε∞ and a light band's mass can be far off, and the polarons' values with them."]}, "run_times": {"this_property": ["r²SCAN+rVV10 finite-difference Γ-point phonons with their ground state (6 atoms, 200 k-points): 49 s on 16 vCPUs (AMD EPYC).", "r²SCAN DFPT permittivity and Born charges with their ground state (6 atoms, 200 k-points, further k-points of its own for the field's response): 26 s on 16 vCPUs (AMD EPYC).", "r²SCAN+rVV10 single point with band energies, 7 runs (6 atoms, 80 k-points): from 6 s (bands at 15 k-points) to 11 s (bands at 105 k-points) on 4 vCPUs (AMD EPYC), summing to 55 s.", "r²SCAN+rVV10 single point with band energies (6 atoms, 80 k-points, bands at 196 k-points): 7 s on 16 vCPUs (AMD EPYC).", "Together these used 26 vCPU-minutes."]}}